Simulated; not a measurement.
{"formula": "Ba2SrTaO6", "space_group": "P2_1/c", "property": "band gap", "method": {"name": "HSE06, without phonons or spin–orbit coupling", "program": "dft", "known_error": "We have no test on such magnets, and in our tests on 44 magnetic insulators of 3d metals HSE06 missed the measured gap by 0.7 eV on average."}, "notes": ["The least direct gap is taken within one spin.", "HSE06's band edges were sought on its k-mesh, at points where the ground state's bands lie at or near their edges, and where its own levels pointed to a narrower gap. So a place that symmetry doesn't fix is usually taken from those bands, and is only rough.", "HSE06 with spin–orbit coupling isn't set up here for magnets.", "Spin–orbit coupling, which is left out, may change this gap.", "Coordinates of k are in the reciprocal axes of the conventional cell.", "The remaining notes are on the crystal's structure and ground state.", "r²SCAN can give a metal moments that are too large, or that the real one lacks, and can choose the wrong order."], "caution": "The crystal's structure or ground state is in some doubt; see the notes after the results.", "values": {"band_gap_eV": 0.35, "gap_type": "indirect", "valence_top_at": "near k = (0.22, 0, −0.21)", "conduction_bottom_at": "Γ", "least_direct_gap_eV": 0.42, "least_direct_gap_at": "near k = (0.12, 0, −0.11)", "band_gap_with_spin_orbit_eV": null, "sizes_of_the_largest_moments_within_atomic_spheres_μB": {"O": 0.25}}, "structure": {"cell": {"a": 6.133, "b": 6.183, "c": 10.583, "beta": 125.06}, "sites": [["Ba", "4e", 0.2586, 0.031, 0.7492], ["Sr", "2a", 0, 0, 0], ["Ta", "2d", 0.5, 0, 0.5], ["O", "4e", 0.1999, 0.0236, 0.2777], ["O", "4e", 0.2851, 0.6949, 0.0382], ["O", "4e", 0.355, 0.2462, 0.0459]], "relaxed_in": "r²SCAN", "starting_structure": "a calculated one from the Alexandria database"}, "ground_state": {"method": "r²SCAN", "program": "dft", "energy_above_hull_meV_per_atom": 77, "band_gap_eV": 0.0, "band_gap_with_spin_orbit_eV": 0.0, "magnetic_order": "ferromagnetic", "kind_of_order_is_decided_in_this_method": false}, "notes_on_the_results": {"notes": ["At their nearest, the two edges' k-points lie 0.23 Å⁻¹ apart.", "Both edges belong to the minority spin.", "The remaining notes are on the crystal's structure and ground state.", "The magnetic order is undecided, since the lowest states are too close to rank with confidence.", "The crystal's carriers and moments are those of holes in its anions' p bands. A functional without exact exchange spreads such holes too far, and so can a hybrid on the same symmetric structure. A real crystal would probably trap them, on single anions or in bonds between two, and not be a magnetic metal."]}, "run_times": {"this_property": ["HSE06 single point with band energies, 4 runs (20 atoms, 54 k-points, spin-polarised): from 90 s (bands at 7 k-points) to 1.9 min (bands at 10 k-points) on 16 vCPUs (AMD EPYC), summing to 6.6 min.", "PBEsol+U single point (20 atoms, 8 k-points, spin-polarised): 12 s on 4 vCPUs (AMD EPYC).", "HSE06 single point (20 atoms, 54 k-points, spin-polarised): 82 s on 16 vCPUs (AMD EPYC).", "Together these used 2.1 vCPU-hours."]}}